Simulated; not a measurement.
{"property": "adsorption energy", "adsorbate": "H2Se", "adsorbate_name": "hydrogen selenide", "adsorbate_formula": "H2Se", "surface": "Ru(0001), with a quarter layer of O in hcp hollows (2×2)", "series": ["Adsorption of the hydrides of Ge, As, Se and Br on Ru(0001), with a quarter layer of O in hcp hollows (2×2), changing the element", "Adsorption of the hydrides of group 16 on Ru(0001), with a quarter layer of O in hcp hollows (2×2), changing the element", "Adsorption of H2Se on the metals, nitrides and oxides that meet in selective deposition, changing the surface", "Adsorption of H2Se on Ru(0001), changing how the surface is ended"], "definition": "The energy of the slab with one adsorbate, less those of the relaxed clean slab and the free adsorbate, so that a negative one means binding. It has no zero-point, thermal or spin–orbit term.", "method": "Plane-wave PAW DFT, with a dipole correction and Gaussian smearing of 0.2 eV, extrapolated to none. r²SCAN+rVV10 relaxed the slabs at a cutoff of 570 eV with a shifted 2×2 mesh, and their energies are single points with a shifted 3×3 mesh. rev-vdW-DF2, vdW-DF2 and RPBE each relaxed the lowest structure and its references again, with no search of its own (so a looser form may be lower in it) and with the slab scaled to its own lattice, at 510 eV (570 for vdW-DF2). The free adsorbate is in a box, at Γ with 0.01 eV of smearing. The DFT code's cutoffs are the middle of a smooth edge, and its single points have its search for lower electronic states. The slab's runs have no spin.", "slab": "The slab was cut from the bulk crystal, with 4 atomic layers. The lowest 2 are held at the bulk's places. Its cell has 64 Ru and 4 O, and one adsorbate on one side, which is 0.99 per nm².", "search": "The learned potential PET-MAD with D3 and another learned potential proposed poses from 208 starts and 24 further moves. DFT took a few steps in 11 trials, and went on to relax 5. The search was for the whole molecule, and didn't look for its reactions, whose products may lie much lower. Starts were put in contact, so a barrier may lie between the gas and a structure here.", "known_errors": "This sort of face wasn't checked against measurements. On others r²SCAN+rVV10 mostly bound small adsorbates too strongly, with mean errors of 23% for atoms, radicals and CO on bare metals, 31% for other molecules there and 41% on bare conducting compounds. Against the RPA on its own structures, on Cu, Ru, Mo and TiN, r²SCAN+rVV10 bound molecules more strongly by 0.42 eV on average (44%, in 38 cases), and atoms and radicals by 0.45 eV (12%, in 17). rev-vdW-DF2 did so by 21% and 13%. In 70 random cases, two searches that were at least as thorough as this one differed by over 0.05 eV in five (by up to 1.2 eV, or about 50%), and in a sixth only one of them found a minimum with the molecule whole. So a lower structure is missed in a few per cent or more. In 25 cases, 1.3 to 2 times the area moved the energy by 0.02 eV on average (1%), and 0.19 at most. On ten metallic faces two more held layers moved CO's and O's energies by 0.06 eV on average (2%), and by 0.13 at most.", "adsorption_energy_eV": {"r²SCAN+rVV10": -1.45, "rev-vdW-DF2": -1.32, "vdW-DF2": -0.92, "RPBE": -0.65}, "agreement": "The 4 functionals agree on the sign. They span 0.80 eV, or 55% of r²SCAN+rVV10's value.", "lower_product_from_another_start": {"about": "So in r²SCAN+rVV10 the whole adsorbate is at best metastable. The barrier to this wasn't calculated and may be high, and other products may lie lower.", "binding": "It is split into HSe (bonded to the surface's Ru) and H (bonded to the surface's Ru). Within the adsorbate 1 Se–H bond opened.", "energy_from_the_same_zero_eV": {"r²SCAN+rVV10": -2.1, "rev-vdW-DF2": -1.92, "vdW-DF2": -1.2, "RPBE": -1.16}}, "log10_of_the_desorption_rate_per_s": {"about": "Only an estimate, which takes the binding energy for the barrier. Its prefactor of 1e15 per second is assumed, and could be off by two or three powers of ten. Each 0.1 eV of error in the energy is about another, and r²SCAN+rVV10 mostly binds too strongly, so the true rate is probably higher, and may lie outside the range. A reaction may come first.", "150 °C": {"r²SCAN+rVV10": -2, "range_over_the_functionals": [-2, 7]}, "300 °C": {"r²SCAN+rVV10": 2, "range_over_the_functionals": [2, 9]}}, "in_r²SCAN+rVV10": {"geometry": {"about": "A bond here is a distance within 0.4 Å of the sum of two covalent radii, or 0.3 Å with H.", "binding": "Its Se is bonded to 1 Ru of the surface.", "bonds_to_the_surface": {"adsorbate Se (which had bonds to 2 H) to surface Ru": {"ang": [2.52], "bond_index_ICOBI": [0.43]}}, "height_of_its_lowest_Se_over_the_outermost_O_ang": 1.33, "its_most_changed_bonds_free_and_adsorbed_ang": {"Se–H": [[1.463, 1.481], [1.463, 1.481]]}, "angles_free_and_adsorbed_deg": {"at its bonded Se": [[90.7], [91.0]]}, "largest_move_in_the_slab_but_for_H_ang": {"Ru": 0.04}, "shortest_distance_to_its_periodic_images_ang": 8.68}, "parts_of_the_energy_eV": {"straining_the_slab": 0.03, "straining_the_adsorbate": 0.01, "joining_the_two_in_those_shapes": -1.49}, "rVV10's_term_within_the_whole_eV": -0.3, "bader_charges_e": {"net_on_the_adsorbate's_atoms": 0.2, "at_its_closest_bonds_before_and_after": {"adsorbate Se (which had bonds to 2 H)": [0.15, 0.26], "surface Ru": [-0.01, 0.01]}}, "dipole_of_the_free_adsorbate_debye": 0.66, "work_function_clean_and_covered_eV": [5.29, 4.67], "d_band_centre_of_the_clean_site_from_the_fermi_level_eV": {"Ru": -1.64}, "vibrations": {"about": "Harmonic and unscaled. The slab is fixed but for atoms bonded to the adsorbate (unless 6.5 or more times as heavy as their partner), so some modes are partly the slab's. The zero-point change is with all of it fixed. The adsorbed list has only modes with over 12% of their kinetic energy on the adsorbate. Modes against the surface are rough, and those under 100 cm⁻¹ aren't listed.", "free_per_cm": [2440, 2426, 1061], "adsorbed_per_cm": [2296, 2293, 1025, 563, 527, 226, 181, 121], "change_of_zero_point_energy_on_adsorption_eV": 0.08}, "structure": {"about": "In Å, from the slab's nearest atom, with z along the outward normal.", "cell_ang": [[10.788, 0.0, 0.0], [-5.394, 9.343, 0.0], [0.0, 0.0, 24.0]], "adsorbate": ["Se 0.10 -3.17 1.33", "H -1.28 -3.60 1.67", "H -0.22 -1.77 1.67"], "nearest_atoms_of_the_slab": ["O 0.00 0.00 0.00", "O -2.70 -4.67 0.00", "Ru -0.01 -3.11 -1.19", "Ru -2.71 -3.03 -1.15", "Ru -1.43 -0.81 -1.15", "O 2.70 -4.68 -0.01", "Ru -1.28 -5.51 -1.15", "Ru 1.43 -0.81 -1.15", "Ru 2.70 -3.02 -1.15", "Ru 1.27 -5.50 -1.15"]}}, "as_the_other_functionals_relaxed_it": {"rev-vdW-DF2": {"lattice_longer_by_percent": 0.5, "bond_from_its_Se_to_Ru_ang": 2.53}, "vdW-DF2": {"lattice_longer_by_percent": 3.6, "bond_from_its_Se_to_Ru_ang": 2.68}, "RPBE": {"lattice_longer_by_percent": 1.4, "bond_from_its_Se_to_Ru_ang": 2.59}}, "orbital_levels_from_the_vacuum_eV": {"about": "An empty level within 1.2 eV of the vacuum is left out.", "r²SCAN+rVV10": {"free_adsorbate": {"highest_filled": -6.19}}}, "runs_below": "They are those on the slab with its adsorbate, and any that ran out of memory. The references' had like inputs, and are left out with their warnings. The first steps were stopped after six on purpose, which the DFT code can call a failure.", "run_times": ["relaxations with a learned potential, and not DFT (71 atoms): 25 s on one shared H100.", "search for poses with the learned potential PET-MAD-S 1.6.0 and D3 (71 atoms): 633 s on 16 vCPUs (AMD EPYC).", "r²SCAN+rVV10 first steps from several poses in the DFT code, 4 runs (71 atoms): 163 to 1,483 s each on 8 vCPUs (AMD EPYC, Intel Xeon).", "r²SCAN+rVV10 relaxation, 3 runs (71 atoms): 211 to 651 s each on 8 vCPUs (Intel Xeon).", "r²SCAN+rVV10 forces at displaced structures, for vibrations, in the DFT code (71 atoms): 2,351 s on 8 vCPUs (Intel Xeon).", "r²SCAN+rVV10 single point, 2 runs (71 atoms): 265 to 486 s each on 8 vCPUs (AMD EPYC).", "rev-vdW-DF2 relaxation, 2 runs (71 atoms): 118 to 178 s each on 8 vCPUs (AMD EPYC, Intel Xeon).", "rev-vdW-DF2 single point, 2 runs (71 atoms): 83 to 167 s each on 8 vCPUs (AMD EPYC, Intel Xeon).", "vdW-DF2 relaxation, 2 runs (71 atoms): 214 to 273 s each on 8 vCPUs (Intel Xeon).", "vdW-DF2 single point, 2 runs (71 atoms): 85 to 189 s each on 8 vCPUs (AMD EPYC, Intel Xeon).", "RPBE relaxation, 2 runs (71 atoms): 149 to 177 s each on 8 vCPUs (Intel Xeon).", "RPBE single point, 2 runs (71 atoms): 80 to 123 s each on 8 vCPUs (AMD EPYC, Intel Xeon)."]}